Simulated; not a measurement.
{"formula": "KLiInBr3", "space_group": "P2_1/m", "property": "Bader charges", "method": {"name": "r²SCAN+rVV10, with Bader's analysis of the density", "program": "our DFT code", "known_error": "In our tests on over 100 crystals, our DFT code's and VASP's mean charges of an element differed by 0.01 e in the median, and by about 0.3 e at most, in perchlorates, where our DFT code's match a calculation with all the electrons."}, "notes": ["Sites are numbered by element in the order of the structure's list, and are given only where an element's atoms differ by 0.05 e or more.", "A Bader charge is not an oxidation state: in a salt it's usually smaller, and in an alloy it also counts how the atoms share the space.", "Our own script averages the atoms' charges, and gives any maximum of the density on a bond between two like atoms of a non-metal or metalloid to those atoms.", "The remaining notes are on the crystal's structure and ground state.", "The gap of a halide in r²SCAN+rVV10 is typically 25 to 35% too narrow, by our tests."], "values": {"mean_charges_e": {"K": 0.84, "Li": 0.89, "In": 0.7, "Br": -0.81}, "charges_of_unlike_sites_e": {"Br1": -0.89, "Br2": -0.82, "Br3": -0.72}, "mean_basin_volumes_Å3": {"K": 21.5, "Li": 3.8, "In": 34.0, "Br": 41.6}}, "structure": {"cell": {"a": 9.685, "b": 4.259, "c": 9.66, "beta": 91.42}, "sites": [["K", "2e", 0.1804, 0.25, 0.1349], ["Li", "2e", 0.5856, 0.25, 0.1004], ["In", "2e", 0.1964, 0.25, 0.6075], ["Br", "2e", 0.5403, 0.25, 0.8369], ["Br", "2e", 0.84, 0.25, 0.1273], ["Br", "2e", 0.8948, 0.25, 0.627]], "relaxed_in": "r²SCAN+rVV10", "starting_structure": "a calculated one from the Alexandria database"}, "ground_state": {"method": "r²SCAN+rVV10", "program": "our DFT code", "energy_above_hull_meV_per_atom": 47, "magnetic_order": "none"}, "notes_on_the_results": {"notes": ["The basins leave out 8% of the cell, where the density is under 0.001 electrons per bohr³."]}, "run_times": {"this_property": ["Our DFT code, r²SCAN+rVV10 single point with Bader charges (12 atoms, 108 k-points): 12 s on 16 vCPUs (Intel Xeon)."]}}